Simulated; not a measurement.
{"formula": "CsYSnI6", "space_group": "P312", "property": "band gap", "method": {"name": "HSE06, without phonons or spin–orbit coupling, but for the values that name the coupling", "program": "dft", "known_error": "In our tests on 31 oxides and halides of Zn, Cd, Ga, In, Ge, Sn or Sb, HSE06's gap was nearly always narrower than the measured one, by 0.55 eV on average."}, "notes": ["HSE06's band edges were sought on its k-mesh, at points where the ground state's bands lie at or near their edges, and where its own levels pointed to a narrower gap. So a place that symmetry doesn't fix is usually taken from those bands, and is only rough.", "The change that spin–orbit coupling makes to the gap is from HSE06 made self-consistent with it.", "Coordinates of k are in the reciprocal axes of the conventional cell."], "structure": {"cell": {"a": 8.068, "c": 7.876}, "sites": [["Cs", "1a", 0, 0, 0], ["Y", "1d", "1/3", "2/3", 0.5], ["Sn", "1f", "2/3", "1/3", 0.5], ["I", "6l", 0.0121, 0.3879, 0.2709]], "relaxed_in": "r²SCAN+rVV10", "starting_structure": "a calculated one from the Alexandria database"}, "values": {"band_gap_eV": 3.43, "gap_type": "direct", "valence_top_at": "near k = (0.67, −0.33, 0.28)", "conduction_bottom_at": "near k = (0.67, −0.33, 0.28)", "least_direct_gap_eV": 3.43, "band_gap_with_spin_orbit_eV": 3.16, "least_direct_gap_with_spin_orbit_eV": 3.16}, "ground_state": {"method": "r²SCAN+rVV10", "program": "dft", "energy_above_hull_meV_per_atom": 44, "band_gap_eV": 2.96, "band_gap_with_spin_orbit_eV": 2.73, "magnetic_order": "none"}, "run_times": {"this_property": ["HSE06 single point with band energies, 2 runs (9 atoms): 44 s (12 k-points, bands at 3 k-points) and 1.7 min (3×3×3 k-mesh, bands at 5 k-points) on 16 vCPUs (Intel Xeon).", "HSE06+SOC single point with band energies (9 atoms, 12 k-points, bands at 3 k-points): 5.3 min on 32 vCPUs (Intel Xeon).", "Together these used 3.5 vCPU-hours."]}}